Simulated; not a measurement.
{"formula": "CsBeI3", "space_group": "C2/m", "property": "electric field gradients and quadrupole couplings", "method": {"name": "r²SCAN+rVV10", "program": "dft", "known_error": "In our tests on 74 crystals, 83 quadrupole couplings of various elements lay typically 10% from the measured ones, and within 25% four times in five, though small ones can be far off."}, "notes": ["The gradients are for atoms at rest. Vzz is the tensor's principal value of largest size. A coupling is the size of eQVzz/h, for the isotope's tabulated quadrupole moment Q (Stone, IAEA, INDC(NDS)-0833, 2021). A site's number counts its element's sites in the structure's order.", "Spin–orbit coupling is left out, which can move the gradients at and beside I. In our tests it moved some heavy elements' by next to nothing, and Bi's in Bi₂Se₃ by over half.", "The remaining notes are on the crystal's structure and ground state.", "The gap of a halide in r²SCAN+rVV10 is typically 25 to 35% too narrow, by our tests.", "With spin–orbit coupling a gap in r²SCAN+rVV10 is usually too narrow, so it needn't be nearer the real one than the gap without."], "structure": {"cell": {"a": 12.419, "b": 10.343, "c": 6.156, "beta": 92.19}, "sites": [["Cs", "4i", 0.1691, 0, 0.74], ["Be", "4g", 0, 0.3463, 0], ["I", "4i", 0.3952, 0, 0.213], ["I", "8j", 0.114, 0.2189, 0.2344]], "relaxed_in": "r²SCAN+rVV10", "starting_structure": "a guess, made by putting other elements into another crystal's structure, and relaxing or resizing it with learned potentials"}, "values": {"sites": {"Cs": {"Vzz_1e21_V_per_m2": 2.15, "asymmetry": 0.23, "isotope": "133Cs", "quadrupole_coupling_size_MHz": 0.178, "highest_NQR_line_MHz": 0.038}, "Be": {"Vzz_1e21_V_per_m2": -0.166, "asymmetry": 0.74, "isotope": "9Be", "quadrupole_coupling_size_MHz": 0.213, "highest_NQR_line_MHz": 0.116}, "I1": {"Vzz_1e21_V_per_m2": -32.8, "asymmetry": 0.06, "Vzz_axis": "at 90° to its shortest bond (to Be)", "isotope": "127I", "quadrupole_coupling_size_MHz": 545, "highest_NQR_line_MHz": 163}, "I2": {"Vzz_1e21_V_per_m2": 31.3, "asymmetry": 0.21, "Vzz_axis": "towards a neighbouring Be", "isotope": "127I", "quadrupole_coupling_size_MHz": 521, "highest_NQR_line_MHz": 155}}}, "ground_state": {"method": "r²SCAN+rVV10", "program": "dft", "energy_above_hull_meV_per_atom": 0, "magnetic_order": "none"}, "notes_on_the_results": {"notes": ["By Löwdin's projections, I1's p orbital along the axis of Vzz holds 1.86 electrons, and the two across it 1.61 each on average; I2's p orbital along the axis of Vzz holds 1.56 electrons, and the two across it 1.83 each on average. These counts move charge from anions to cations, so they compare only between sites with like neighbours, and to about 0.03 electron. In our tests such counts followed large changes of a gradient, but not always those of about 10%."]}, "run_times": {"this_property": ["r²SCAN+rVV10 single point with electric field gradients (10 atoms, 90 k-points): 27 s on 4 vCPUs (Intel Xeon).", "r²SCAN+rVV10 single point (10 atoms, 90 k-points): 37 s on 4 vCPUs (Intel Xeon).", "Together these used 4.3 vCPU-minutes."]}}